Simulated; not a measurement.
{"formula": "KH2PO3S", "space_group": "Cm", "property": "piezoelectric response", "method": {"name": "r²SCAN, from the Berry phases and stresses of strained cells, the Born charges and the vibrations at Γ, at 0 K", "program": "dft", "known_error": "In our tests of r²SCAN on three crystals like wurtzite, d₃₃ was 2 to 20% from the measured one, and a soft crystal's coefficients, or those whose electrons' and atoms' parts largely cancel, can be much further off."}, "notes": ["The H nuclei's zero-point motion is left out, and can change the response greatly where a hydrogen bond is short or a group of atoms turns easily.", "The coefficients are the independent ones of one domain, in Voigt's notation, with x along a and y in the plane of a and b. e is for a held strain, and d for a free crystal. Both change sign in the inverted crystal.", "The remaining notes are on the crystal's structure and ground state.", "The gap in r²SCAN is typically 20 to 30% too narrow, by our tests."], "values": {"largest_longitudinal_e_C_per_m2": 0.53, "largest_longitudinal_d_pC_per_N": 11.2, "largest_shear_d_pC_per_N": 21.0, "size_of_hydrostatic_d_pC_per_N": 9.8, "largest_longitudinal_g_mV_m_per_N": 182, "largest_thickness_coupling_k2_percent": 7.6, "largest_shear_thickness_coupling_k2_percent": 10.2, "largest_clamped_film_e31f_C_per_m2": 0.3, "largest_harvesting_figure_GPa": 1.5, "e_C_per_m2": {"e11": -0.17, "e12": -0.41, "e13": -0.14, "e15": 0.03, "e24": 0.2, "e26": -0.36, "e31": 0.07, "e32": 0.15, "e33": 0.18, "e35": -0.01}, "d_pC_per_N": {"d11": 1.7, "d12": -7.3, "d13": -2.6, "d15": 1.0, "d24": 15.9, "d26": -13.7, "d31": -1.5, "d32": 2.6, "d33": 4.3, "d35": -1.1}, "elastic_constants_GPa": {"C11": 36.9, "C12": 26.9, "C13": 13.9, "C22": 59.1, "C23": 8.1, "C33": 42.0, "C44": 11.0, "C55": 15.8, "C66": 24.0, "C15": 1.5, "C25": -3.3, "C35": 3.3, "C46": -1.9}}, "structure": {"cell": {"a": 6.51, "b": 6.311, "c": 5.925, "beta": 109.51}, "sites": [["K", "2a", 0, 0, 0], ["H", "4b", 0.1734, 0.1906, 0.5808], ["P", "2a", 0.5003, 0, 0.5001], ["O", "2a", 0.2612, 0, 0.4854], ["O", "4b", 0.1133, 0.305, 0.6627], ["S", "2a", 0.5461, 0, 0.1871]], "relaxed_in": "r²SCAN", "starting_structure": "a measured one from the Crystallography Open Database"}, "ground_state": {"method": "r²SCAN", "program": "dft", "energy_above_hull_meV_per_atom": 0, "magnetic_order": "none"}, "notes_on_the_results": {"notes": ["The longitudinal e is largest in size along (x, y, z) = (−0.56, 0.77, 0.30), at +0.53 C/m². Of that, −0.03 comes from the electrons with the atoms held, and +0.56 from the atoms' shifts.", "A plate's most nearly longitudinal thickness vibration has a coupling k² of up to 7.6%, with the plate's normal along (x, y, z) = (−0.53, 0.73, 0.43). Along it, the static permittivity with the cell held is 6.3, and the stiffness against stretching is 57 GPa. A shear thickness vibration's k² is up to 10.2%, with the normal along b. Its motion is along (x, y, z) = (0.98, 0.00, −0.20), with an e of 0.39 C/m² in size and a stiffness at zero field of 24.2 GPa. The static permittivity along that normal is 6.3.", "In a film that its substrate holds in the plane, the transverse coefficient e₃₁,f, which is the charge on its faces for a stretch in the plane, is up to 0.30 C/m² in size, with the film's normal along (x, y, z) = (−0.85, 0.00, 0.53). With that normal, e₃₁,f is +0.30 C/m² for a stretch along (x, y, z) = (0.00, 1.00, 0.00), against +0.11 for one across that. Of the +0.30, +0.17 comes from the electrons with the atoms held, and +0.13 from the atoms' shifts, to which the vibration at 2729 cm⁻¹ (92% H, by kinetic energy) gives +0.17. The harvesting figure e₃₁,f²/ε is up to 1.5 GPa, with the normal along (x, y, z) = (−0.84, 0.00, 0.54), where the film's relative permittivity is 6.6.", "In size, the largest longitudinal d is 11.2 pC/N, along (x, y, z) = (−0.39, 0.79, 0.47). The largest voltage coefficient g of a plate with electrodes on its faces, which is d over the free crystal's permittivity, both along its normal, is 182 mV m/N, along (x, y, z) = (−0.35, 0.77, 0.53). The largest shear coefficient of any cut is 21.0 pC/N in size, with the field along b, and the shear in a plane that contains the field. The hydrostatic coefficient, which is the polarisation that an equal pressure on all sides gives, is 9.8 pC/N in size."]}, "run_times": {"this_property": ["r²SCAN DFPT Γ-point phonons, permittivity and Born charges with their ground state (8 atoms, 100 k-points, further k-points of its own for the field's response): 14 s on 16 vCPUs (AMD EPYC).", "r²SCAN single point with Berry-phase polarisation, 9 runs (8 atoms, 180 k-points): 11 to 14 s each on 4 vCPUs (AMD EPYC), summing to 1.9 min.", "Together these used 11 vCPU-minutes."]}}